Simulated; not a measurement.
{"formula": "C18H14O4S3", "space_group": "P2_1", "property": "orbital make-up of the electronic states", "method": {"name": "r²SCAN+rVV10, with Löwdin's projections of the states", "program": "our DFT code", "known_error": "In our tests on 61 crystals, our DFT code and VASP agreed within 0.05 eV on a centre and 1 point on a share nine times in ten, but another choice of orbitals often changes a share by 10 to 60% of itself, and typically moves a centre by 0.1 eV, or by 0.3 for an early metal's d and 0.7 for a metal's p."}, "notes": ["Our DFT code projects the states on free atoms' orbitals, made orthogonal by Löwdin's method, and our own script averages over energy, so counts and shares are approximate.", "A shell's centre is the mean energy of the middle 80% of its filled states, over all its element's atoms, and its marks are the means around their 10% and 90% points. Its count includes its share of the bonds, so a formally empty shell has one too.", "Energies are from the valence-band top, and states are counted down to −12 eV. A shell may have gaps between its marks, so its centre is a mean and needn't be a level. Weight in a distant band can pull a mark far out, and the centre too.", "The shares of the highest filled and the lowest empty state are means over any states that are degenerate with them. Those within 0.3 eV can differ, since a flatter band nearby can outweigh that state.", "The rest of the states lies in shells that aren't named, such as most elements' outer s, or in no orbital, as between the atoms.", "The remaining notes are on the crystal's structure and ground state.", "In a crystal of molecules, the gap in r²SCAN+rVV10 was typically 35 to 45% narrower than by G₀W₀ in our tests."], "caution": "Some of these results are doubtful; see the notes after them.", "structure": {"cell": {"a": 7.541, "b": 12.386, "c": 9.274, "beta": 111.76}, "sites": [["C", "2a", 0.0116, -0.0075, 0.2708], ["C", "2a", 0.0641, 0.5449, 0.6317], ["C", "2a", 0.0587, 0.5152, 0.8873], ["C", "2a", 0.0755, 0.3987, 0.2564], ["C", "2a", 0.1531, 0.1712, 0.8466], ["C", "2a", 0.2077, 0.619, 0.6975], ["C", "2a", 0.2017, 0.592, 0.9511], ["C", "2a", 0.2147, 0.4755, 0.281], ["C", "2a", 0.2773, 0.6451, 0.8553], ["C", "2a", 0.2698, 0.2971, 0.6811], ["C", "2a", 0.3022, 0.2429, 0.8314], ["C", "2a", 0.3665, 0.3266, 0.2297], ["C", "2a", 0.3838, 0.4349, 0.2678], ["C", "2a", 0.4134, 0.3579, 0.6771], ["C", "2a", 0.4354, 0.7243, 0.9005], ["C", "2a", 0.4411, 1, 0.7108], ["C", "2a", 0.4872, 0.7552, 0.7818], ["C", "2a", 0.4748, 0.2634, 0.9406], ["H", "2a", 0.0006, 0.4727, 0.9619], ["H", "2a", 0.0155, 0.5255, 0.5091], ["H", "2a", 0.0676, 0.9083, 0.7449], ["H", "2a", 0.0249, 0.2181, 0.8331], ["H", "2a", 0.1221, 0.9321, 0.3177], ["H", "2a", 0.1122, 0.1123, 0.752], ["H", "2a", 0.1357, 0.2864, 0.584], ["H", "2a", 0.1989, 0.5592, 0.3071], ["H", "2a", 0.2007, 0.1281, 0.9567], ["H", "2a", 0.2525, 0.611, 0.0735], ["H", "2a", 0.3155, 0.9616, 0.6252], ["H", "2a", 0.4262, 0.4073, 0.5853], ["H", "2a", 0.4176, 0.0061, 0.82], ["H", "2a", 0.4538, 0.0808, 0.6692], ["O", "2a", 0.2243, 0.7665, 0.4952], ["O", "2a", 0.2317, 0.8032, 0.1478], ["O", "2a", 0.3755, 0.9577, 0.0628], ["O", "2a", 0.4574, 0.6164, 0.5576], ["S", "2a", 0.1482, 0.2758, 0.217], ["S", "2a", 0.3412, 0.689, 0.6073], ["S", "2a", 0.4001, 0.8538, 0.1392]], "relaxed_in": "r²SCAN+rVV10", "starting_structure": "a measured one from the Crystallography Open Database"}, "values": {"filled_shells": {"C 2p": {"electrons_per_atom": 2.9, "centre_eV": -4.56, "lower_mark_eV": -9.0, "upper_mark_eV": -0.7}, "H 1s": {"electrons_per_atom": 0.7, "centre_eV": -5.53, "lower_mark_eV": -10.2, "upper_mark_eV": -3.0}, "O 2p": {"electrons_per_atom": 4.8, "centre_eV": -3.49, "lower_mark_eV": -6.8, "upper_mark_eV": -1.7}, "S 3p": {"electrons_per_atom": 2.4, "centre_eV": -4.96, "lower_mark_eV": -9.0, "upper_mark_eV": -0.8}}, "shares_within_0.3_eV_of_the_valence_band_top_percent": {"C 2p": 84, "S 3p": 7, "O 2p": 5, "H 1s": 2, "the rest": 2}, "shares_within_0.3_eV_of_the_conduction_band_bottom_percent": {"C 2p": 80, "O 2p": 8, "S 3p": 5, "H 1s": 1, "the rest": 5}, "shares_of_the_highest_filled_state_percent": {"C 2p": 87, "O 2p": 4, "S 3p": 3, "H 1s": 3, "the rest": 3}, "shares_of_the_lowest_empty_state_percent": {"C 2p": 81, "O 2p": 8, "S 3p": 5, "H 1s": 1, "the rest": 5}}, "ground_state": {"method": "r²SCAN+rVV10", "program": "our DFT code", "energy_above_hull_meV_per_atom": 277, "magnetic_order": "none"}, "notes_on_the_results": {"notes": ["What a shell has below the lowest energy that is counted, as in the 2s bands of N, O and F, is left out, so its count can be short. That limit may run through a band here, so the marks and centres of H 1s may depend on it.", "The remaining notes are on the crystal's structure and ground state.", "Its volume ends 7% smaller than in the measured structure from which it began. The calculation leaves out thermal and zero-point expansion."]}, "run_times": {"this_property": ["Our DFT code, r²SCAN+rVV10 single point with density of states (78 atoms, 36 k-points, 280-point k-mesh for the density of states): 8.5 min on 16 vCPUs (Intel Xeon)."]}}